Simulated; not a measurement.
{"formula": "Sr6As2NS", "space_group": "P2_1/c", "property": "magnetic ground state among collinear orders", "method": {"name": "r²SCAN+rVV10", "program": "dft", "known_error": "On metals with no moment on V to Ni or in an f shell in our tests, it told rightly whether a magnet has a net moment or is an antiferromagnet in 4 of 7, gave moments to 7 of 18 that have no magnetic order, and made weak magnets' moments several times too large. Its competing phases and elements may have used any of our builds. Put on one zero, their energies agreed within 0.13 meV per atom in nine of ten, but about one magnetic run in fifty ended in another state."}, "notes": ["The polarisation is averaged over about 0.1 eV."], "caution": "Some of these results are doubtful; see the notes after them.", "structure": {"cell": {"a": 7.08, "b": 7.965, "c": 12.489, "beta": 124.22}, "sites": [["Sr", "4e", 0.1144, 0.042, 0.2337], ["Sr", "4e", 0.2284, 0.7085, 0.0604], ["Sr", "4e", 0.3596, 0.175, 0.059], ["As", "4e", 0.2889, 0.0926, 0.7487], ["N", "2a", 0, 0, 0], ["S", "2d", 0.5, 0, 0.5]], "relaxed_in": "r²SCAN+rVV10", "starting_structure": "a calculated one from the Alexandria database"}, "values": {"magnetic_order": "ferromagnetic", "kind_of_order_is_decided_in_this_method": false, "net_moment_μB_per_formula_unit": 0.96, "magnetisation_T": 0.039, "spin_polarisation_at_fermi_level_percent": 92, "list_of_orders": [{"order": "parallel spins", "energy_meV_per_magnetic_atom": 0}, {"order": "no moments", "energy_meV_per_magnetic_atom": 15.4}]}, "ground_state": {"method": "r²SCAN+rVV10", "program": "dft", "energy_above_hull_meV_per_atom": 77}, "notes_on_the_results": {"notes": ["By their coarse meshes of k-points, the list's energies can be several meV off.", "The magnetic order is undecided, since a rougher run with opposed spins, which are slight within the atomic spheres, ended near or below parallel spins and wasn't followed up. The values are for the lowest of the other states. The moment lies between the atoms. DFT often gives a metal weak moments that the real one lacks, so this one's may not be real.", "No state is clearly lower than this one, of those found from nine collinear starts. The list's distances and energies, per Sr, are from rougher runs with fewer k-points, on the structure relaxed from parallel spins. With the full k-points, and relaxed only where that promised a gain, the best other state lies 15.9 meV per Sr higher. Most of the moment lies outside the spheres of the atoms that count as magnetic, so these energies aren't couplings between those atoms' spins. One rougher run, whose opposed spins are slight within the atomic spheres, ended 2.6 meV per Sr above parallel spins, and isn't counted among the other states. So parallel spins may lead by less or not at all."]}}